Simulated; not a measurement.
{"formula": "V4O5F7", "space_group": "P1", "property": "refractive index and optical absorption", "method": {"name": "r²SCAN+U by independent particles, moved to HSE06's gap, without excitons, local fields, phonons or spin–orbit coupling", "program": "dft", "known_error": "We have no test on magnets, and in our tests on 54 other crystals with direct gaps over 1.2 eV, it missed the refractive index measured below the gap by 3% on average."}, "notes": ["HSE06 can hold up moments and open a false gap in a compound that is really a metal, as many with one d electron or a mixed valence are.", "The onsets share the error of HSE06's gap. In our tests on seven magnetic oxides of Ti or V, HSE06's gap was 0.9 to 2.2 eV wider than the measured one.", "Coordinates of k are in the reciprocal axes of the conventional cell.", "The remaining notes are on the crystal's structure and ground state.", "In our tests on five chlorides and bromides, the gap in r²SCAN with a U was up to 1.5 eV too narrow. We have tested no fluoride, whose gap may be several eV too narrow.", "r²SCAN+U can choose the wrong magnetic order, or give one to a crystal that really has none.", "A U can give moments to a compound with one d electron that really has none, as it does the metal SrVO₃, and VO₂, whose ions really pair."], "caution": "Some of these results are doubtful; see the notes after them.", "values": {"refractive_index_at_long_wavelengths": 2.05, "electronic_permittivity": 4.2, "refractive_index_at_589_nm": 2.2, "refractive_index_at_589_nm_by_polarisation": {"at 35° from a": 2.0, "at 35° from b": 2.16, "at 32° from c": 2.42}, "birefringence_at_long_wavelengths": 0.301, "birefringence_at_589_nm": 0.419, "abbe_number": null, "onset_of_direct_absorption_at_1_per_μm_eV": 2.68, "onset_above_band_gap_eV": 0.21, "onset_of_direct_absorption_at_10_per_μm_eV": 2.99, "direct_absorption_at_589_nm_per_μm": 0, "efficiency_of_an_ideal_solar_cell_0.5_μm_thick_by_direct_absorption_percent": 8.5}, "structure": {"cell": {"a": 5.134, "b": 5.245, "c": 8.846, "alpha": 74.25, "beta": 89.66, "gamma": 60.5}, "sites": [["V", "1a", 0, 0, 0], ["V", "1a", 0.2282, 0.5279, 0.7519], ["V", "1a", 0.4728, 0.9776, 0.4967], ["V", "1a", 0.7546, 0.4784, 0.2655], ["O", "1a", 0.114, 0.2544, 0.3448], ["O", "1a", 0.1276, 0.2231, 0.9213], ["O", "1a", 0.1779, 0.7164, 0.8826], ["O", "1a", 0.3084, 0.7283, 0.6], ["O", "1a", 0.6545, 0.7648, 0.382], ["F", "1a", 0.2604, 0.2341, 0.6365], ["F", "1a", 0.3022, 0.728, 0.1813], ["F", "1a", 0.6243, 0.2568, 0.4342], ["F", "1a", 0.634, 0.218, 0.8379], ["F", "1a", 0.7499, 0.2347, 0.1354], ["F", "1a", 0.7907, 0.7448, 0.0862], ["F", "1a", 0.8054, 0.7314, 0.6788]], "relaxed_in": "r²SCAN+U (U = 1 eV on V)", "starting_structure": "a calculated one from the Materials Project"}, "ground_state": {"method": "r²SCAN+U", "program": "dft", "energy_above_hull_meV_per_atom": 3, "magnetic_order": "ferromagnetic", "kind_of_order_is_decided_in_this_method": false}, "notes_on_the_results": {"notes": ["Every transition is moved up by 1.54 eV, which makes the least direct gap 2.59 eV, as in HSE06. The band gap in HSE06 is 2.47 eV, and without phonons nothing is absorbed between the two.", "The transition across r²SCAN+U's least direct gap, at the zone-boundary point k = (0.5, 0.5, 0), is weak: its Kane energy 2|p|²/m is 0.01 eV, as a mean over polarisations. The first transition at that point whose mean Kane energy is 1 eV or more lies 1.77 eV higher.", "Some polarisation reaches 1 per μm at 2.65 eV, and at 2.87 eV all of them do, a spread of 0.22 eV. The first polarisation lies at 39° from b and the last at 35° from a, 88° apart.", "Up to 10 eV, the mean ε₂, smoothed, has peaks of 5.0 at 3.4 eV, 1.6 at 4.5 eV and 4.5 at 6.4 eV.", "The mean index rises by 0.1912 from 656 to 486 nm, for an Abbe number of 6.3, which doesn't count, since the crystal absorbs at or near those wavelengths.", "Sunlight (AM1.5G) offers 6.6 mA/cm² above the band gap of 2.47 eV, of which a film 500 nm thick on a mirror, with no reflection at its front, absorbs 4.3 by direct transitions. With only the radiative loss of a perfect absorber with that gap, a film's efficiency would be 8.5%. That is as uncertain as the absorption near the edge.", "The shift exceeds the gap that it corrects, so the strength of the absorption near the edge is uncertain. Where that absorption is strong, the index is uncertain too, even at long wavelengths. In a magnet one shift for all transitions is crude, and those within an ion's own shell, which colour many such crystals, are missing.", "The remaining notes are on the crystal's structure and ground state.", "The magnetic order is undecided, since the lowest states are too close to rank with confidence.", "The gap depends on the order: in r²SCAN+U and on the same k-points, another state, with opposed spins and no net moment, has a gap that is 0.10 eV wider."]}, "run_times": {"this_property": ["HSE06 single point with band energies (16 atoms, 32 k-points, bands at 1 k-point, spin-polarised): 51 s on 16 vCPUs (AMD EPYC).", "r²SCAN+U single point with independent-particle optics, 2 runs (16 atoms, 224 k-points, spin-polarised): 83 s (1 k-point for the optics, 41 empty bands) and 14 min (65 empty bands) on 16 vCPUs (AMD EPYC).", "Together these used 4.4 vCPU-hours."]}}